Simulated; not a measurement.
{"formula": "CoI2", "space_group": "P-3m1", "property": "a calculation that gave no result", "of": "relaxed structure and ground state", "method": {"name": "OFR2", "program": "VASP 6.6.1", "in_general": "The crystal is relaxed with density functional theory in VASP, a plane-wave PAW code, using OFR2, a meta-GGA functional that takes the density's Laplacian in place of the orbitals' kinetic energy, with spin. DFT starts from a learned potential's guess (PET-MAD or PET-OMat) where that lies near the starting structure, and from the starting structure too where the guess goes far. A few collinear magnetic orders are tried wherever a moment survives, and the relaxation keeps the starting symmetry unless such an order lowers it. All this is at 0 K, for perfectly ordered crystals, without zero-point energy, spin–orbit coupling, a Hubbard U or long-range dispersion forces. VASP gives the energies, forces and stresses, and our own optimiser moves the atoms and the cell, with the stress corrected for the finite cutoff. In our tests 14 of 17 magnets with up to four atoms gave a result, for 4 to 38 core-hours each, and most larger ones hadn't after three hours on 16 CPUs. Its stress missed its energy's slope by enough to move the volumes of elemental H, Mn and Fe by 4 to 5%, and its forces on Zr were noisy by up to 0.08 eV/Å. Two elements that it doesn't take here converged in it to energies that seem too low by over 0.1 eV per atom, and a compound could do the same."}, "notes": ["Its times may leave out other runs that it had begun."], "structure": {"relaxed_in": null, "starting_structure": "a calculated one from the Materials Project", "before_relaxation": {"space_group": "P-3m1", "cell": {"a": 3.892, "c": 6.634}, "sites": [["Co", "1a", 0, 0, 0], ["I", "2d", "1/3", "2/3", 0.2228]]}}, "notes_on_the_results": {"notes": ["The electrons did not reach self-consistency."]}, "run_times": {"this_calculation": ["VASP, OFR2 single point (3 atoms, 75 k-points, spin-polarised, light settings): 3.6 min on 4 vCPUs (AMD EPYC).", "The learned potential PET-OMat, finite-difference Hessian to precondition DFT's relaxation, 2 runs (3 atoms): 9 to 13 s each on 4 vCPUs (AMD EPYC).", "VASP, OFR2 relaxation, with its SCF unconverged, 3 runs (3 atoms, 288 k-points, spin-polarised): 40 to 77 min each on 16 vCPUs (AMD EPYC), summing to 2.7 h.", "VASP, check of an input that wasn't run, unfinished, 2 runs: 1 to 2 s each on 16 vCPUs (AMD EPYC).", "VASP, OFR2 relaxation (3 atoms, 288 k-points, spin-polarised, 7 steps): 64 min on 16 vCPUs (AMD EPYC).", "Together these used 61 vCPU-hours."]}}